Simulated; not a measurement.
{"formula": "C11H10O2", "space_group": "P-1", "property": "spin–orbit splittings at the band edges", "method": {"name": "r²SCAN with spin–orbit coupling", "program": "dft", "known_error": "In our tests on 11 semiconductors with no atom heavier than tellurium, r²SCAN's split-off energies were typically 5% under the measured ones (in Carrier and Wei, arXiv:cond-mat/0403409), while its gaps are usually too narrow, and its spin splittings have had only one test against measurement (Sakano et al., arXiv:1205.3005)."}, "notes": ["The bands, and so the gap, were made self-consistent with spin–orbit coupling, with no atom moved.", "The crystal has an inversion, which with time reversal keeps every level twofold, so no band's spins are split.", "Coordinates of k are in the reciprocal axes of the conventional cell.", "The remaining notes are on the crystal's structure and ground state.", "In a crystal of molecules, the gap in r²SCAN+rVV10 was typically 35 to 45% narrower than by G₀W₀ in our tests."], "structure": {"cell": {"a": 6.716, "b": 7.186, "c": 9.749, "alpha": 96, "beta": 106.78, "gamma": 109.45}, "sites": [["C", "2i", 0.0046, 0.2368, 0.3994], ["C", "2i", 0.1012, 0.8698, 0.7592], ["C", "2i", 0.1058, 0.7609, 0.8687], ["C", "2i", 0.1967, 0.0825, 0.8], ["C", "2i", 0.205, 0.8625, 0.0155], ["C", "2i", 0.2937, 0.182, 0.9458], ["C", "2i", 0.2915, 0.8294, 0.2656], ["C", "2i", 0.3016, 0.0742, 0.0582], ["C", "2i", 0.3942, 0.0453, 0.3103], ["C", "2i", 0.4011, 0.1668, 0.2124], ["C", "2i", 0.4903, 0.6089, 0.7358], ["H", "2i", 0.029, 0.5969, 0.8413], ["H", "2i", 0.0795, 0.4, 0.4116], ["H", "2i", 0.1191, 0.796, 0.5448], ["H", "2i", 0.1363, 0.1856, 0.4559], ["H", "2i", 0.1918, 0.1687, 0.7148], ["H", "2i", 0.3635, 0.3461, 0.9753], ["H", "2i", 0.3486, 0.5491, 0.7744], ["H", "2i", 0.3915, 0.463, 0.222], ["H", "2i", 0.4282, 0.5659, 0.6163], ["H", "2i", 0.4694, 0.1096, 0.4274], ["O", "2i", 0.2027, 0.7453, 0.1167], ["O", "2i", 0.2749, 0.7105, 0.3463]], "relaxed_in": "r²SCAN+rVV10", "starting_structure": "a measured one from the Crystallography Open Database"}, "values": {"r²SCAN_gap_without_the_coupling_eV": 2.83, "r²SCAN_gap_with_the_coupling_eV": 2.83, "valence_top_at": "Γ", "conduction_bottom_at": "zone-boundary point k = (0, 0, 0.5)", "valence_spin_splitting_meV": 0, "valence_spin_splitting_coefficient_α_eV_Å": 0, "conduction_spin_splitting_meV": 0, "conduction_spin_splitting_coefficient_α_eV_Å": 0}, "ground_state": {"method": "r²SCAN+rVV10", "program": "dft", "energy_above_hull_meV_per_atom": 159, "magnetic_order": "none"}, "notes_on_the_results": {"notes": ["Without the coupling, neither edge is a threefold level that lies clear of the other bands, so no split-off energy is given.", "The remaining notes are on the crystal's structure and ground state.", "Its volume ends 8% smaller than in the measured structure from which it began. The calculation leaves out thermal and zero-point expansion."]}, "run_times": {"this_property": ["r²SCAN single point, 2 runs (46 atoms): 11 s (24 k-points) and 19 s (112 k-points) on 16 vCPUs (Intel Xeon).", "r²SCAN single point with band energies, 2 runs (46 atoms, 24 k-points): 10 s (bands at 14 k-points) and 28 s (bands at 116 k-points) on 16 vCPUs (Intel Xeon).", "r²SCAN+SOC single point with band energies (46 atoms, 24 k-points, with a search for the band edges over many further k-points): 25 s on 16 vCPUs (Intel Xeon).", "Together these used 25 vCPU-minutes."]}}